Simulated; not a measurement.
{"formula": "Nb5VRu2", "space_group": "I4/mmm", "property": "plasma frequency and Fermi velocity", "method": {"name": "r²SCAN", "program": "The DFT code and BoltzTraP2 26.3.1", "known_error": "In our tests on 28 metals, its plasma frequencies missed the measured ones by 13% in the median and were mostly too high, most of all in the magnets Fe and FeSn, at 1.7 and 2.6 times the measured."}, "notes": ["BoltzTraP2 interpolated the bands from 351 irreducible k-points. The sums over the Fermi surface are at 300 K, without spin–orbit coupling. The plasma frequency is Drude's, unscreened. All electrons are taken to have one mean free path λ, which isn't calculated. Correlations that make electrons heavier are left out."], "values": {"plasma_frequency_eV": 5.38, "rms_fermi_velocity_1e5_m_per_s": 5.86, "resistivity_times_mean_free_path_1e-16_ohm_m2": 10.7, "lowest_plasma_frequency_eV": 5.13, "highest_plasma_frequency_eV": 5.51, "resistivity_times_mean_free_path_along_best_axis_1e-16_ohm_m2": 10.1, "resistivity_times_mean_free_path_along_worst_axis_1e-16_ohm_m2": 12.0}, "structure": {"cell": {"a": 6.38, "c": 6.358}, "sites": [["Nb", "2a", 0, 0, 0], ["Nb", "8f", 0.25, 0.25, 0.25], ["V", "2b", 0, 0, 0.5], ["Ru", "4c", 0, 0.5, 0]], "relaxed_in": "r²SCAN", "starting_structure": "a calculated one from the Alexandria database"}, "ground_state": {"method": "r²SCAN", "program": "dft", "energy_above_hull_meV_per_atom": 21, "magnetic_order": "none"}, "notes_on_the_results": {"notes": ["The plasma frequency is 5.51 eV in the ab plane and 5.13 along c, with a root mean square of 5.38. On their own k-mesh, these sums have 0.52 states per eV and atom at the Fermi level.", "The resistivity times λ is 10.1 × 10⁻¹⁶ Ω m² in the ab plane and 12.0 along c, with a harmonic mean of 10.7."]}, "run_times": {"this_property": ["r²SCAN single point with band energies, 2 runs (8 atoms, 7×7×7 k-mesh): 11 s (bands at 60 k-points) and 16 s (bands at 163 k-points) on 4 vCPUs (AMD EPYC).", "r²SCAN single point with band energies, 3 runs (8 atoms, 7×7×7 k-mesh): from 7 s (bands at 351 k-points) to 13 s (bands at 320 k-points) on 16 vCPUs (AMD EPYC), summing to 32 s.", "BoltzTraP2, band interpolation and Boltzmann transport, 3 runs (8 atoms, 10 bands): from 6 s (60 irreducible k-points) to 9 s (351 irreducible k-points) on 4 vCPUs (AMD EPYC), summing to 21 s.", "Together these used 12 vCPU-minutes."]}}